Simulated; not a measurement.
{"title": "SiCl₂(g) → SiCl₂*, at two neighbouring atoms of a step's edge (bare C and bare C) on otherwise H-covered 4H-SiC(0001) with bilayer steps", "sort": "addition to dangling bonds", "process": "epitaxy on 4H-SiC from the vapour, or its doping, pretreatment or contamination", "equation": "SiCl₂(g) → SiCl₂*", "surface": "H-covered 4H-SiC(0001) with bilayer steps: the face that ends in Si, with a strip of the top bilayer, four zigzag chains wide, that runs along ⟨11-20⟩ and repeats every eight. The slab is two atomic layers thinner between the strips. The site is at the edge that ends in atoms with one dangling bond each. At the other edge, a top atom of Si is bonded to the lower terrace, and one of C bears two H. The terraces are far narrower than an off-axis wafer's, and only one of the polytype's two sorts of bilayer is on top. Each dangling bond bears H, except at the reacting site. The site is two neighbouring atoms of a step's edge (C and C), which are bare. What it costs to uncover a site isn't counted. In the equation, * marks a group on the surface.", "molecules": ["dichlorosilylene"], "series": [{"series": "addition to dangling bonds, as the face changes (reaction: SiCl₂(g) → SiCl₂*; crystal: 4H-SiC; cover of the other sites: H)", "what_changes": "the face", "here": "(0001) with bilayer steps, at two neighbouring atoms of a step's edge (bare C and bare C)"}, {"series": "addition to dangling bonds, as the reaction changes (crystal: 4H-SiC; face: (0001) with bilayer steps; cover of the other sites: H; at two neighbouring atoms of a step's edge (bare C and bare C))", "what_changes": "the reaction", "here": "SiCl₂(g) → SiCl₂*"}, {"series": "addition to dangling bonds, as the site changes (reaction: SiCl₂(g) → SiCl₂*; crystal: 4H-SiC; face: (0001) with bilayer steps; cover of the other sites: H)", "what_changes": "the site", "here": "at two neighbouring atoms of a step's edge (bare C and bare C)"}], "method": {"slab": "The slab has 6 atomic layers, and was built at the bulk's r²SCAN+rVV10 lattice constants. Its lowest two layers are held, as is the underside's ending of H. The top's reconstruction and cover were chosen, and weren't tested against others. For this record DFT relaxed all but the 96 held atoms of the slab's 222 (Si₈₀C₈₀H₆₂), in a periodic cell of 12.30 by 21.30 Å at 90° (2.62 nm²) that is 22.5 Å high.", "dft": "Plane-wave PAW DFT in our DFT code, with a cutoff of 510 eV (around which the plane waves fade out), the single k-point (0.25, 0.25), Gaussian smearing of 0.02 eV and a dipole correction. Each gas is one molecule in a box, at the same cutoff. Structures were converged on r²SCAN+rVV10's own forces, to 0.03 eV/Å unless a doubt says otherwise, by our optimiser, in which a learned potential only chooses the next point. Each energy is then a single point with a search for lower electronic states, magnetic ones included. The values in HSE06-D3(BJ), rev-vdW-DF2 and RPBE are such single points on r²SCAN+rVV10's structures, and not those methods' own minima or saddles. RPBE has no dispersion term, so can put a state that dispersion binds, as it does a large adsorbed molecule, far too high.", "search": "Paths were searched with the potential PET-MAD (PET-MAD-S 1.6, learned from r²SCAN without spin), with D3(BJ) added. From 1 choice of reacting atoms it relaxed 97 poses with the bonds half made, tried to climb from 3 of them to saddles, and drove the bonds from 10 other starts, and found 9 paths, repeats included. 2 of the lowest paths were then tried in DFT. The record gives one that runs downhill from the gas if there is one, and otherwise the lowest, preferring those without side reactions. Each saddle has a negative curvature in DFT, and was followed down on both sides. A lower path, or another reaction altogether, may exist. Any barrier between the gas and the path's start wasn't searched for in DFT.", "zero_point_terms": "They are harmonic, from the vibrations of 15 atoms at and around the reacting bonds, with all the others held. Each is for r²SCAN+rVV10's own states, and needn't suit a method whose value is between others.", "warnings": "The optimiser's points go through the program's interface for dynamics, which can warn of a trajectory's energy whenever the search jumps to an unrelated structure. A real change of electronic state at a given structure shows against its single point, and is then listed as a doubt."}, "known_errors": ["This sort of step missed our check against measurements. Against the measured activation energy of acetylene's sticking on Si(001), with zero-point terms added and the lowest of our mechanisms, r²SCAN+rVV10 was 0.50 eV too low (311% of its size). On the same structures the error was 0.48 eV (302%) in HSE06-D3(BJ), 0.41 eV (255%) in rev-vdW-DF2, 0.01 eV (6%) in RPBE. An apparent activation energy of sticking is only a rough measure of the saddle's energy from the gas.", "In 94 random steps of this kind, a second search with two to four times the tries found a path more than 0.1 eV lower, or one with no barrier, in 6, where barriers averaged 1.0 eV. Six slower ones hadn't ended, and neither search can find a mechanism that wasn't among its routes.", "On our structures, mostly of non-metals, VASP's single points repeated 133 of r²SCAN+rVV10's barriers to 0.008 eV on average (1% of their mean size), and 159 reaction energies to 0.012 eV (1%). A finer k-mesh moved such values by under 0.01 eV on average (under 1%), and by 0.17 eV at most.", "Energies are electronic ones, extrapolated to no smearing, with no zero-point, thermal or entropy terms and no spin–orbit coupling. They hold for this slab and coverage, and the slab's size wasn't varied for this case."], "doubts": ["Some of these results are doubtful; see the notes after them."], "reacting_bonds": {"site_and_mechanism": "the Si atom bridges the two sites", "bonds_to_form": ["Si223–C30", "Si223–C31"]}, "outcome": "One saddle was found on the path.", "values": [{"quantity": "barrier", "definition": "The energy of the saddle less that of the path's start.", "eV": {"r²SCAN+rVV10": 0.05, "HSE06-D3(BJ)": 0.03, "rev-vdW-DF2": 0.02, "RPBE": 0.0}, "agreement": "The slab's 3 methods with dispersion span 0.03 eV.", "zero_point_term_to_add_eV": {"r²SCAN+rVV10": -0.01}}, {"quantity": "saddle's energy from the gas", "definition": "The energy of the saddle less that of the reactants apart. It's negative where the saddle lies below the gas's level.", "eV": {"r²SCAN+rVV10": -2.34, "HSE06-D3(BJ)": -2.71, "rev-vdW-DF2": -2.3, "RPBE": -1.39}, "agreement": "The slab's 3 methods with dispersion agree on the sign, and span 0.41 eV, or 18% of r²SCAN+rVV10's value. RPBE, without dispersion, has the same sign as r²SCAN+rVV10.", "zero_point_term_to_add_eV": {"r²SCAN+rVV10": 0.05}}, {"quantity": "reverse barrier", "definition": "The energy of the saddle less that of the path's end.", "eV": {"r²SCAN+rVV10": 0.26, "HSE06-D3(BJ)": 0.3, "rev-vdW-DF2": 0.29, "RPBE": 0.3}, "agreement": "The slab's 3 methods with dispersion span 0.04 eV, or 15% of r²SCAN+rVV10's value.", "zero_point_term_to_add_eV": {"r²SCAN+rVV10": -0.02}}, {"quantity": "adsorption energy, with a bond of the step's already formed", "definition": "The energy of the path's start less that of the reactants apart. In that state C31–Si223 formed already, so the step has begun. Only places near the reacting sites were searched.", "eV": {"r²SCAN+rVV10": -2.39, "HSE06-D3(BJ)": -2.73, "rev-vdW-DF2": -2.32, "RPBE": -1.38}, "agreement": "The slab's 3 methods with dispersion agree on the sign, and span 0.41 eV, or 17% of r²SCAN+rVV10's value. RPBE, without dispersion, has the same sign as r²SCAN+rVV10.", "zero_point_term_to_add_eV": {"r²SCAN+rVV10": 0.06}}, {"quantity": "reaction energy", "definition": "The energy of the path's end less that of the reactants apart. It's negative where the step releases energy. The product is the minimum in which this path ends, and may not be the lowest.", "eV": {"r²SCAN+rVV10": -2.6, "HSE06-D3(BJ)": -3.01, "rev-vdW-DF2": -2.59, "RPBE": -1.68}, "agreement": "The slab's 3 methods with dispersion agree on the sign, and span 0.42 eV, or 16% of r²SCAN+rVV10's value. RPBE, without dispersion, has the same sign as r²SCAN+rVV10.", "zero_point_term_to_add_eV": {"r²SCAN+rVV10": 0.06}}], "rate_constants": {"about": "log₁₀ of rates in s⁻¹ over one saddle at one site, by harmonic transition-state theory. Each takes its method's energies, and r²SCAN+rVV10's quantum vibrations of the atoms that the zero-point terms cover, with those under 50 cm⁻¹ raised to that. The spread is that of the methods with dispersion. It isn't the whole error, since tunnelling, other paths, anharmonic motion and the other atoms' entropy are left out. None is given where a barrier is too low for the theory, or from a molecule that the method binds by under 3kT. They haven't been checked against measurements, and aren't rates of growth or etching.", "tables": [{"of": "From the path's start over the saddle. The molecule can desorb instead, so this doesn't rank gases by how readily they react.", "rates": [{"celsius": 1100, "log10_per_second": {"r²SCAN+rVV10": 12.3, "HSE06-D3(BJ)": null, "rev-vdW-DF2": null, "RPBE": null}}, {"celsius": 1350, "log10_per_second": {"r²SCAN+rVV10": 12.4, "HSE06-D3(BJ)": null, "rev-vdW-DF2": null, "RPBE": null}}, {"celsius": 1600, "log10_per_second": {"r²SCAN+rVV10": 12.4, "HSE06-D3(BJ)": null, "rev-vdW-DF2": null, "RPBE": null}}]}, {"of": "Backwards from the path's end over the saddle.", "rates": [{"celsius": 1100, "log10_per_second": {"r²SCAN+rVV10": 11.5, "HSE06-D3(BJ)": 11.4, "rev-vdW-DF2": 11.4, "RPBE": 11.4}, "spread_in_decades": 0.1}, {"celsius": 1350, "log10_per_second": {"r²SCAN+rVV10": 11.6, "HSE06-D3(BJ)": 11.5, "rev-vdW-DF2": 11.6, "RPBE": 11.5}, "spread_in_decades": 0.1}, {"celsius": 1600, "log10_per_second": {"r²SCAN+rVV10": 11.7, "HSE06-D3(BJ)": 11.6, "rev-vdW-DF2": 11.7, "RPBE": 11.7}, "spread_in_decades": 0.1}]}]}, "notes": ["In the potential, 3 of the 9 paths that were found reached the product with no saddle."], "states": {"about": "All of these are r²SCAN+rVV10's, unless a key names another method. An atom's number is its place in the cell, and a bonded neighbour is any atom within about 1.3 times the sum of the covalent radii, which at a saddle can be a mere contact. Energies count from the surface before the step, with any arriving gas far away. An imaginary wavenumber is from DFT's curvature along a direction that the optimiser's model gave, so its size is a lower limit. Stiff vibrations are the harmonic ones above 1300 cm⁻¹, of the atoms around the reacting bonds alone. Bader's charges are left out where their basins were doubtful, and on a slab with covalent bonds between like atoms, where their signs can mislead. Löwdin's are on another scale, and are too positive by the electrons that their orbitals miss, as their mean shows. Atoms' moments are Hirshfeld's. A slab's gap and edges are those of the whole thin slab at its k-points, surface states and underside included, so they aren't the material's own. Those points omit Γ, so they can overstate even the slab's gap, and serve only to compare states. Where a molecule has no bound empty level, its LUMO is a state of its box. The dipole is the whole cell's, and is positive where its positive end is on top.", "in_order": [{"state": "the surface before the step", "is": "a minimum", "stiff_vibrations_per_cm": [2169, 2179, 2180, 2191], "bonded_neighbours_Å": {"C30": "Si15 1.84, Si14 1.85, Si46 1.85", "C31": "Si15 1.84, Si16 1.85, Si47 1.85"}, "loewdin_charges_e": {"C30": -0.78, "C31": -0.78, "mean of all atoms": 0.04}, "moments_muB": {"cell": 2.0, "C31": 0.61, "C30": 0.61, "Si15": 0.11}, "gap_eV": {"r²SCAN+rVV10": 1.62, "HSE06-D3(BJ)": 2.3}, "band_edges_from_the_vacuum_eV": {"r²SCAN+rVV10": {"highest_filled": -5.94, "lowest_empty": -4.33}, "HSE06-D3(BJ)": {"highest_filled": -6.32, "lowest_empty": -4.02}}, "dipole_e_Å": -2.42}, {"state": "the arriving gas", "is": "a molecule of SiCl₂", "bonded_neighbours_Å": {"Si223": "Cl224 2.08, Cl225 2.08"}, "loewdin_charges_e": {"Si223": 0.6, "mean of all atoms": 0.06}, "homo_lumo_gap_eV": {"r²SCAN+rVV10": 3.3, "HSE06-D3(BJ)": 4.12}}, {"state": "the path's start", "is": "a minimum", "energy_eV": -2.39, "lengths_Å": {"Si223–C30": 3.22, "Si223–C31": 1.84}, "stiff_vibrations_per_cm": [1459, 2149, 2162, 2193], "bonded_neighbours_Å": {"C30": "Si46 1.79, Si15 1.80, Si14 1.82", "C31": "Si223 1.84, Si16 1.92, Si47 1.92, Si15 1.94", "Si223": "H213 1.64, C31 1.84, Cl225 2.04, Cl224 2.06"}, "loewdin_charges_e": {"C30": -1.1, "C31": -1.0, "Si223": 1.12, "mean of all atoms": 0.04}, "gap_eV": {"r²SCAN+rVV10": 1.1, "HSE06-D3(BJ)": 1.74}, "dipole_e_Å": -2.67, "other_bonds_since_the_reactants": "H213–Si223 formed, and Si51–H213 parted"}, {"state": "the saddle", "is": "a saddle", "energy_eV": -2.34, "lengths_Å": {"Si223–C30": 2.82, "Si223–C31": 1.87}, "imaginary_wavenumber_per_cm": 64, "stiff_vibrations_per_cm": [1487, 2159, 2166, 2194], "bonded_neighbours_Å": {"C30": "Si46 1.80, Si15 1.80, Si14 1.84", "C31": "Si223 1.87, Si15 1.92, Si16 1.92, Si47 1.92", "Si223": "H213 1.67, C31 1.87, Cl225 2.05, Cl224 2.08"}, "loewdin_charges_e": {"C30": -1.06, "C31": -0.99, "Si223": 1.1, "mean of all atoms": 0.04}, "gap_eV": {"r²SCAN+rVV10": 1.67, "HSE06-D3(BJ)": 2.29}, "dipole_e_Å": -2.7, "other_bonds_since_the_reactants": "H213–Si223 formed"}, {"state": "the path's end", "is": "a minimum", "energy_eV": -2.6, "lengths_Å": {"Si223–C30": 2.08, "Si223–C31": 1.96}, "stiff_vibrations_per_cm": [2006, 2192, 2203, 2228], "bonded_neighbours_Å": {"C30": "Si15 1.89, Si46 1.90, Si14 1.93, Si223 2.08", "C31": "Si15 1.89, Si16 1.91, Si47 1.93, Si223 1.96", "Si223": "C31 1.96, C30 2.08, Cl225 2.10, Cl224 2.13, Si15 2.45"}, "loewdin_charges_e": {"C30": -0.94, "C31": -0.97, "Si223": 1.06, "mean of all atoms": 0.04}, "gap_eV": {"r²SCAN+rVV10": 2.97, "HSE06-D3(BJ)": 3.64}, "dipole_e_Å": -2.75, "other_bonds_since_the_reactants": "Si15–Si223 formed"}]}, "structures": {"about": "Positions in Å of the reacting groups and the atoms that hold them, with the vacuum along +z. The slab is periodic in its plane, so two bonded atoms may be printed a cell apart. The minima and saddles are r²SCAN+rVV10's.", "the path's start": "Si14 3.12 8.84 12.73; Si15 6.03 8.75 12.72; Si16 9.20 8.82 12.78; C30 4.61 9.64 12.08; C31 7.62 9.73 12.18; Si46 4.59 9.73 10.30; Si47 7.68 9.75 10.26; H213 6.61 12.30 11.81; Si223 7.20 11.33 12.99; Cl224 8.75 12.22 14.00; Cl225 5.72 11.63 14.37", "the saddle": "Si14 3.13 8.86 12.74; Si15 6.05 8.68 12.70; Si16 9.18 8.85 12.78; C30 4.66 9.65 12.09; C31 7.58 9.72 12.18; Si46 4.61 9.73 10.29; Si47 7.67 9.75 10.26; H213 6.30 12.27 11.77; Si223 6.83 11.23 12.97; Cl224 8.31 12.42 13.82; Cl225 5.50 11.47 14.52", "the path's end": "Si14 3.16 8.90 12.79; Si15 6.15 8.52 12.70; Si16 9.17 8.87 12.80; C30 4.79 9.72 12.17; C31 7.54 9.69 12.21; Si46 4.65 9.75 10.28; Si47 7.66 9.75 10.28; H213 5.89 12.24 11.60; Si223 6.26 10.95 12.97; Cl224 7.29 12.75 13.46; Cl225 5.62 10.76 14.96"}, "notes_on_the_results": {"doubts": ["By the path's start, Si51–H213 parted too. The equation doesn't show that, and the energies include it.", "Another proposed path, which might be lower, came to nothing in DFT. The path has a hump, at which no saddle was found.", "The total spin changes between the reactants apart and the path's start. The crossing between the spin states wasn't calculated, and may lie higher or slow the step."]}, "run_times": ["relaxations with the learned potential PET-MAD and D3(BJ) (222 atoms): 36 s on 8 vCPUs (Intel Xeon).", "r²SCAN+rVV10 relaxation in our DFT code, with the learned potential PET-MAD choosing the steps, 5 runs (222 atoms): 77 to 353 s each on 16 vCPUs (AMD EPYC).", "r²SCAN+rVV10 single point in our DFT code, with a search for lower electronic states, 8 runs (222 to 225 atoms): 205 to 488 s each on 16 vCPUs (AMD EPYC).", "search for the step's paths with the learned potential PET-MAD and D3(BJ) (225 atoms): 2,360 s on 16 vCPUs (AMD EPYC).", "r²SCAN+rVV10 relaxation of a molecule in our DFT code, with the learned potential PET-MAD choosing the steps (3 atoms): 15 s on 8 vCPUs (AMD EPYC).", "r²SCAN+rVV10 single point of a molecule in our DFT code, with a search for lower electronic states (3 atoms): 24 s on 8 vCPUs (AMD EPYC).", "r²SCAN+rVV10 search for saddles and their ends in our DFT code, with the learned potential PET-MAD choosing the steps (225 atoms): 9,603 s on 16 vCPUs (AMD EPYC).", "rev-vdW-DF2 single point of a molecule in our DFT code, with a search for lower electronic states (3 atoms): 11 s on 8 vCPUs (AMD EPYC).", "RPBE single point of a molecule in our DFT code, with a search for lower electronic states (3 atoms): 6 s on 8 vCPUs (AMD EPYC).", "HSE06-D3(BJ) single point of a molecule in our DFT code, with a search for lower electronic states (3 atoms): 16 s on 8 vCPUs (AMD EPYC).", "rev-vdW-DF2 single point in our DFT code, with a search for lower electronic states (222 atoms): 195 s on 16 vCPUs (AMD EPYC).", "RPBE single point in our DFT code, with a search for lower electronic states (222 atoms): 178 s on 16 vCPUs (AMD EPYC).", "HSE06-D3(BJ) single point in our DFT code, with a search for lower electronic states (222 atoms): 53 s on one H200.", "rev-vdW-DF2 single points on 3 structures in our DFT code, with a search for lower electronic states (225 atoms): 445 s on 16 vCPUs (AMD EPYC).", "RPBE single points on 3 structures in our DFT code, with a search for lower electronic states (225 atoms): 353 s on 16 vCPUs (AMD EPYC).", "HSE06-D3(BJ) single points on 3 structures in our DFT code, with a search for lower electronic states (225 atoms): 77 s on one H200.", "r²SCAN+rVV10 force constants by finite differences in our DFT code, 4 runs (222 to 225 atoms): 1,301 to 2,094 s each on 16 vCPUs (AMD EPYC, Intel Xeon).", "r²SCAN+rVV10 force constants by finite differences in our DFT code (3 atoms): 42 s on 8 vCPUs (AMD EPYC)."]}